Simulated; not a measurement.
{"formula": "TmPO4", "space_group": "I4_1/amd", "property": "relaxed structure and ground state", "method": {"name": "revPBE", "program": "our DFT code", "in_general": "The crystal is relaxed with density functional theory in our DFT code, a plane-wave PAW code, using revPBE, a GGA functional, with spin. DFT starts from a learned potential's guess (PET-MAD or PET-OMat) where that lies near the starting structure, and from the starting structure too where the guess goes far. A few collinear magnetic orders are tried wherever a moment survives, and the relaxation keeps the starting symmetry unless such an order lowers it. All this is at 0 K, for perfectly ordered crystals, without zero-point energy, spin–orbit coupling, a Hubbard U or long-range dispersion forces.", "caveats": ["Holding 4f in the core can leave false steps in formation energy against La and Lu, which keep it in the valence. We haven't measured them in revPBE. A frozen 4f shell overstates the lanthanides' contraction. In our r²SCAN tests against measured cells, insulators' volumes were typically 2% too large with Pr or Nd and 1 to 2% too small with Dy to Tm, against 0.5% too large with Y, La or Lu.", "Our PAW files hold the 4f electrons of Tm in the core, as those of a trivalent ion, so its 4f moments and levels are left out unless a method treats that shell by name."]}, "notes": ["Tm is calculated as trivalent, with its 4f electrons held in the core, so their moment and levels are left out. Its PAW file is pslibrary's, regenerated by Quantum ESPRESSO 7.5's atomic code with an added f projector that was set by agreement with VASP.", "Holding 4f in the core can leave false steps in formation energy against La and Lu, which keep it in the valence. We haven't measured them in revPBE. A frozen 4f shell overstates the lanthanides' contraction. In our r²SCAN tests against measured cells, insulators' volumes were typically 2% too large with Pr or Nd and 1 to 2% too small with Dy to Tm, against 0.5% too large with Y, La or Lu."], "values": {"volume_Å3_per_atom": 12.12, "density_g_per_cm3": 6.03, "formation_energy_eV_per_atom": -2.864, "band_gap_eV": 5.91, "least_direct_gap_eV": 5.91, "magnetic_order_without_4f_moments": "none"}, "structure": {"origin_choice": 2, "cell": {"a": 6.954, "c": 6.014}, "sites": [["Tm", "4a", 0, 0.75, 0.125], ["P", "4b", 0, 0.25, 0.375], ["O", "16h", 0, 0.0753, 0.2119]], "relaxed_in": "revPBE", "starting_structure": "a measured one from the Crystallography Open Database", "before_relaxation": {"space_group": "I4_1/amd", "origin_choice": 2, "cell": {"a": 6.829, "c": 5.98}, "sites": [["Tm", "4a", 0, 0.75, 0.125], ["P", "4b", 0, 0.25, 0.375], ["O", "16h", 0, 0.072, 0.213]]}}, "measured": ["Measured at an unlisted temperature: a = 6.829 Å and c = 5.980 Å (Ni et al., American Mineralogist 80, 21, 1995; COD 9001659). The relaxed volume is 4.3% larger. In the measured cell, the relaxed fractional coordinates put every atom within 0.03 Å of its measured place."], "notes_on_the_results": {"notes": ["Relaxed TmPO₄: space group I4_1/amd, 12 atoms in the primitive cell, 12.12 Å³ per atom, 6.03 g/cm³", "Neighbours: Tm has 8 O (4 at 2.32 and 4 at 2.36 Å) [distorted TmO₈ triangular dodecahedron]. P has 4 O at 1.56 Å. O has 1 P at 1.56 Å and 2 Tm at 2.32 and 2.36 Å. The shortest Tm–Tm distance is 3.79 Å.", "Formation energy: −2.864 eV per atom, from hcp Tm (space group P6_3/mmc), black P (space group Cmce; measured enthalpies start from red P or else from white P, which lies higher) and O₂ molecules.", "Magnetism: no moments survive from a start with parallel spins. Tm's 4f moment is left out, since its 4f electrons are held in the core.", "Band gap (revPBE): 5.91 eV, direct, at Γ."]}, "run_times": {"this_calculation": ["Our DFT code, revPBE single point, 2 runs (12 atoms): 4 s (256 k-points) and 5 s (4×4×4 k-mesh, spin-polarised) on 4 vCPUs (AMD EPYC).", "Our DFT code, revPBE relaxation (12 atoms, 4×4×4 k-mesh, 9 steps): 13 s on 4 vCPUs (AMD EPYC).", "Our DFT code, revPBE single point with band energies, 3 runs (12 atoms, 4×4×4 k-mesh): from 2 s (bands at 9 k-points) to 4 s (bands at 60 k-points) on 4 vCPUs (AMD EPYC), summing to 9 s.", "Together these used 2.1 vCPU-minutes."]}}